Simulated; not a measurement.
{"formula": "RhAs", "space_group": "Pnma", "property": "optical response and colour of a metal", "method": {"name": "r²SCAN", "program": "dft", "known_error": "In our tests on 21 metals, its reflectance near 633 nm missed the measured one by 4 percentage points in the median, but by 19 to 28 in copper, TiN and AuAl₂, and in an earlier test by 38 in VN."}, "notes": ["The spectrum is that of independent particles, without local fields or spin–orbit coupling. The free electrons' damping isn't calculated, but taken as 0.1 eV. The transitions between bands are smeared by 0.1 eV, and their lifetimes, which would smooth peaks and dips, are left out.", "A reflectance is a flat surface's at normal incidence, and the colour is that of its mirror reflection in daylight. They and ε are means over polarisations. The film is free-standing and has that mean ε, and the sunlight is AM1.5G. The sphere is far smaller than the wavelength, and a value for a range is a mean over photon energy.", "The lowest plasmon is taken as the first energy at which ε₁ rises through zero with an ε₂ under 2, or under 5 if that zero is sharp. The strongest peak of energy loss can lie far higher. Over 8 eV ε₁ often grazes zero, so the plasmon can be many eV wide, and another zero could have counted. Its energy hasn't been tested against measurement."], "structure": {"cell": {"a": 5.674, "b": 3.613, "c": 6.091}, "sites": [["Rh", "4c", -0.0007, 0.25, 0.1954], ["As", "4c", 0.1969, 0.25, 0.586]], "relaxed_in": "r²SCAN", "starting_structure": "a measured one from the Crystallography Open Database"}, "values": {"unscreened_plasma_energy_of_free_electrons_eV": 3.18, "least_unscreened_plasma_energy_over_polarisations_eV": 2.53, "polarisation_of_plasmon_and_onset": "along c", "lowest_plasmon_eV": 21.59, "interband_onset_eV": null, "reflectance_percent": {"450 nm": 49, "550 nm": 52, "633 nm": 51, "650 nm": 51}, "permittivity_at_633_nm": {"ε1": 11, "ε2": 22}, "interband_ε2": {"0.5 eV": 43, "0.75 eV": 36, "1 eV": 25, "1.25 eV": 18, "1.5 eV": 18, "2 eV": 23, "3 eV": 15, "5 eV": 15}, "colour_CIELAB": {"L*": 77, "a*": 0, "b*": 3, "C*": 3}, "sunlight_absorbed_by_an_opaque_piece_percent": 48, "daylight_through_a_10_nm_film_percent": 21, "width_of_hyperbolic_range_eV": 0.0, "absorption_of_a_small_sphere_in_water_um2_per_um3": {"400 to 700 nm": 12, "700 to 1350 nm": 4.9}, "mean_interband_ε2_from_800_to_2500_nm": 27}, "ground_state": {"method": "r²SCAN", "program": "dft", "energy_above_hull_meV_per_atom": 23, "magnetic_order": "none"}, "notes_on_the_results": {"notes": ["The free electrons' plasma energy is 3.18 eV (2.5 along a, 3.3 along b and 3.6 along c). The plasmon is given for light polarised along c, where the crystal conducts best. That polarisation's ε₁ first rises through zero at 0.82 eV, but with an ε₂ of 18 that is too damped to count as a plasmon. The lowest zero that is sharp, or has little loss, is the plasmon at 21.59 eV.", "Up to 8 eV, the mean ε₂ of the transitions between bands has a local peak of 23 at 2.0 eV. For light polarised along c, the ε₂ of the transitions between bands is already over 1 at 0.3 eV, the lowest energy that is looked at, so no onset is given. A clear window, in which it stays under 1 just above the plasmon, is looked for only where the plasmon lies under 5 eV.", "At 633 nm, depending on the polarisation, it reflects 46% along a, 55% along b and 54% along c, a contrast of 8 points by the unrounded values.", "The absorption of a small sphere of it in water has no strong, clear peak between 0.5 and 5 eV, but rises to 32 μm² per μm³ by 5 eV. The sphere's plasmon needs ε₁ near −3.5 and a small ε₂.", "From 0.35 eV to 1.20 eV, ε₁ is negative for one polarisation and positive for another, and that is the widest of several such stretches. But to count as hyperbolic it has to be larger in size than ε₂ in both, and no such range is 0.05 eV wide. Within that stretch it comes nearest at 0.54 eV, where ε is 19 + 42i along a, −11 + 70i along b and −26 + 33i along c."]}, "run_times": {"this_property": ["r²SCAN single point with independent-particle optics (8 atoms, 504 k-points, 59 empty bands): 38 min on 4 vCPUs (Intel Xeon)."]}}